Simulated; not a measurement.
{"formula": "Pb2(SeO4)F2", "space_group": "C2/c", "property": "Bader charges", "method": {"name": "r²SCAN, with Bader's analysis of the density", "program": "our DFT code", "known_error": "In our tests on over 100 crystals, our DFT code's and VASP's mean charges of an element differed by 0.01 e in the median, and by about 0.3 e at most, in perchlorates, where our DFT code's match a calculation with all the electrons."}, "notes": ["A Bader charge is not an oxidation state: in a salt it's usually smaller, and in an alloy it also counts how the atoms share the space.", "Our own script averages the atoms' charges, and gives any maximum of the density on a bond between two like atoms of a non-metal or metalloid to those atoms.", "The values leave out spin–orbit coupling.", "The remaining notes are on the crystal's structure and ground state.", "The gap in r²SCAN is typically 20 to 30% too narrow, by our tests.", "With spin–orbit coupling a gap in r²SCAN is usually too narrow, so it needn't be nearer the real one than the gap without."], "structure": {"cell": {"a": 14.172, "b": 4.613, "c": 8.825, "beta": 108.74}, "sites": [["Pb", "8f", 0.1606, 0.0108, 0.0781], ["Se", "4e", 0, 0.4592, 0.25], ["O", "8f", 0.0072, 0.2448, 0.4043], ["O", "8f", 0.1016, 0.3431, 0.7922], ["F", "8f", 0.2472, 0.4508, 0.6198]], "relaxed_in": "r²SCAN", "starting_structure": "a calculated one from the Open Quantum Materials Database"}, "values": {"mean_charges_e": {"Pb": 1.59, "Se": 2.95, "O": -1.13, "F": -0.8}, "mean_basin_volumes_Å3": {"Pb": 20.5, "Se": 8.2, "O": 15.0, "F": 13.7}}, "ground_state": {"method": "r²SCAN", "program": "our DFT code", "energy_above_hull_meV_per_atom": 0, "magnetic_order": "none"}, "run_times": {"this_property": ["Our DFT code, r²SCAN single point with Bader charges (18 atoms, 144 k-points): 9 s on 16 vCPUs (AMD EPYC)."]}}